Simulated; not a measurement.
{"formula": "Ca3WO6", "space_group": "R-3", "property": "lattice thermal conductivity", "of": {"temperature_K": 300}, "method": {"name": "the phonons' Boltzmann equation with three-phonon, four-phonon and isotope scattering, and wave-like tunnelling between branches, on forces from r²SCAN", "program": "The DFT code, phono3py 4.13 and FourPhonon 1.3, with our own scripts for the force constants", "known_error": "In our test of r²SCAN near 300 K on 44 crystals that are bonded in three dimensions, it lay typically 13% above single crystals' measured values and 50% above polycrystals', and one in ten was off by a factor of 2."}, "notes": ["The crystal is taken as perfectly ordered, and any mixing of its elements on one kind of site, as in a solid solution, would usually lower the conductivity, and greatly if their masses differ widely.", "The conductivity is a mean over directions, for the perfect lattice as it is at 0 K, whether or not that survives to this temperature.", "The force constants were fitted to the forces in 70 randomly displaced supercells, with Born charges found by perturbation theory with r²SCAN.", "The strongest bonds set the cubic forces' share, which says little of a loosely held atom.", "The carriers' medians are weighted by the heat that each mode carries, and that of the free path needn't be the product of the other two. These medians follow whichever modes still carry the heat, so more scattering can raise them.", "Branches are counted from the lowest at each wavevector.", "The phonons' mesh has 375 wavevectors, and a listed mode's share of the heat is that of all its equivalent wavevectors together. The modes nearest Γ also stand for the longer waves that the mesh misses, so their shares, and those of the lowest frequencies, depend on the mesh.", "Tunnelling between branches is in the conductivity, and is left out of the shares of the heat and of the medians.", "The grains' walls are taken to scatter every phonon. The values by axis within one grain have the bulk crystal's tunnelling.", "An element's sites are numbered in the order in which the structure lists them.", "Wavevectors q are in the reciprocal axes of the conventional cell.", "The values leave out spin–orbit coupling.", "The remaining notes are on the crystal's structure and ground state.", "In a wide-gap oxide of Ti, V, Nb, Ta, Mo or W, the gap in r²SCAN is typically 0 to 15% below the measured edge of absorption, by our tests."], "structure": {"cell": {"a": 9.358, "c": 10.968}, "sites": [["Ca", "18f", 0.0415, 0.2697, 0.2057], ["W", "3a", 0, 0, 0], ["W", "3b", 0, 0, 0.5], ["O", "18f", 0.0261, 0.1773, 0.896], ["O", "18f", 0.0275, 0.1852, 0.4039]], "relaxed_in": "r²SCAN", "starting_structure": "a calculated one from the Alexandria database"}, "values": {"conductivity_W_per_m_K": 6.5, "conductivity_by_axis_W_per_m_K": {"a": 6.7, "b": 6.7, "c": 6.2}, "isotopically_pure_conductivity_W_per_m_K": 6.6, "conductivity_in_100_nm_grains_W_per_m_K": 4.0, "conductivity_by_axis_within_one_100_nm_grain_W_per_m_K": {"a": 4.2, "b": 4.2, "c": 3.6}, "frequency_below_which_heat_is_carried_in_100_nm_grains_cm-1": {"50%": 71, "90%": 211}, "percent_of_heat_by_the_lowest_three_branches_in_100_nm_grains": 70, "lattice_thermal_diffusivity_mm2_per_s": 2.8, "isochoric_heat_capacity_MJ_per_m3_K": 2.33, "heat_carriers": {"median_free_path_nm": 57, "median_speed_km_per_s": 3.0, "median_lifetime_ps": 18, "percent_of_heat_capacity_that_carries_half_the_heat": 0.62}, "frequency_below_which_heat_is_carried_cm-1": {"50%": 59, "90%": 156}, "percent_of_heat_by_frequency_cm-1": {"0 to 25": 10, "25 to 50": 27, "50 to 75": 32, "75 to 100": 14, "100 to 125": 5, "125 to 150": 1, "150 to 175": 2, "175 to 200": 2, "200 to 225": 2, "225 to 250": 1, "over 250": 4}, "percent_of_heat_by_branch": {"1": 28, "2": 30, "3": 23, "4": 3, "5": 2, "6": 2, "7 to 60": 12}, "modes_that_carry_the_most_heat": [{"branch": 3, "at": "q = (1/5, 0, 0)", "equivalent_wavevectors": 6, "frequency_cm-1": 53, "speed_km_per_s": 6.1, "lifetime_ps": 24, "percent_of_heat": 7.0}, {"branch": 2, "at": "q = (1/5, 0, 0)", "equivalent_wavevectors": 6, "frequency_cm-1": 30, "speed_km_per_s": 3.6, "lifetime_ps": 49, "percent_of_heat": 5.0}, {"branch": 1, "at": "q = (1/5, 0, 0)", "equivalent_wavevectors": 6, "frequency_cm-1": 24, "speed_km_per_s": 2.9, "lifetime_ps": 67, "percent_of_heat": 4.3}, {"branch": 3, "at": "q = (0, 1/5, 1/5)", "equivalent_wavevectors": 6, "frequency_cm-1": 63, "speed_km_per_s": 5.8, "lifetime_ps": 20, "percent_of_heat": 4.1}, {"branch": 3, "at": "q = (1/5, 0, 1/5)", "equivalent_wavevectors": 6, "frequency_cm-1": 62, "speed_km_per_s": 5.7, "lifetime_ps": 16, "percent_of_heat": 3.1}, {"branch": 2, "at": "q = (1/5, 0, 1/5)", "equivalent_wavevectors": 6, "frequency_cm-1": 36, "speed_km_per_s": 3.5, "lifetime_ps": 40, "percent_of_heat": 3.1}, {"branch": 2, "at": "q = (0, 0, 1/5)", "equivalent_wavevectors": 2, "frequency_cm-1": 19, "speed_km_per_s": 3.1, "lifetime_ps": 150, "percent_of_heat": 2.9}, {"branch": 1, "at": "q = (0, 0, 1/5)", "equivalent_wavevectors": 2, "frequency_cm-1": 19, "speed_km_per_s": 3.1, "lifetime_ps": 150, "percent_of_heat": 2.9}], "heat_capacity_weighted_anharmonic_linewidth_percent_of_frequency": 1.8, "cubic_forces_at_classical_thermal_displacements_percent_of_harmonic": 16, "four_phonon_percent_of_heat_carrying_phonons_scattering": 3, "tunnelling_percent_of_conductivity": 7}, "ground_state": {"method": "r²SCAN", "program": "dft", "energy_above_hull_meV_per_atom": 0, "magnetic_order": "none"}, "notes_on_the_results": {"notes": ["The conductivity would be 3% higher without four-phonon scattering, and unchanged in the relaxation-time approximation.", "Our own correction for the longest sound waves, which phono3py's mesh samples poorly, gives 16% of the conductivity.", "Tunnelling isn't calculated again for the mean values without four-phonon scattering, with one isotope of each element and in grains, but is held at 0.45 W/(m K).", "By the fitted force constants, the lowest optical mode at Γ is 103 cm⁻¹, with 68% of its kinetic energy on W (34% on W2 and 34% on W1), 18% on Ca and 14% on O; and the lowest mode of the waves that double the cell, at q = (1/2, 0, 1/2), is 70 cm⁻¹, with 54% of its kinetic energy on W (54% on W2), 27% on Ca and 18% on O (16% on O2).", "A separate calculation of its harmonic spectrum, by frozen waves, found no imaginary mode at its own wavevectors."]}, "run_times": {"this_property": ["Drawing of randomly displaced supercells: 3 s on 4 vCPUs (AMD EPYC).", "r²SCAN single point, 68 runs: from 10 s (80 atoms, 4 k-points) to 38 s (100 atoms, 2×2×2 k-mesh) on 16 vCPUs (AMD EPYC), summing to 18 min.", "r²SCAN single point, 6 runs (60 atoms, 4 k-points): 18 to 27 s each on 4 vCPUs (AMD EPYC), summing to 2.1 min.", "r²SCAN DFPT permittivity and Born charges with their ground state (20 atoms, 54 k-points, further k-points of its own for the field's response): 12 s on 16 vCPUs (AMD EPYC).", "phono3py and FourPhonon, phonon Boltzmann transport with three-phonon scattering and randomly sampled four-phonon processes, after a fit of force constants to given forces (20 atoms, 375 three-phonon q-points): 4.0 min on 16 vCPUs (Intel Xeon).", "Together these used 6.2 vCPU-hours."]}}